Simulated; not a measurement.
{"formula": "Ni8SiP2", "space_group": "Immm", "property": "relaxed structure and formation energy", "method": {"name": "r²SCAN", "program": "dft", "known_error": "On alloys and other crystals with few anions or none in our tests, it missed measured formation enthalpies by 0.05 eV per atom and volumes by 1.5% on average. Its competing phases and elements may have used any of our builds. Put on one zero, their energies agreed within 0.13 meV per atom in nine of ten, but about one magnetic run in fifty ended in another state."}, "notes": ["A learned potential took the relaxation's first steps, and DFT finished it. No distortion of lower symmetry was looked for, except any that an order of spins or orbitals brings, so the crystal may be unstable against one.", "The hull is built from a list of measured and predicted phases of these elements, in the same method. Most of those were relaxed by a learned potential and then loosely by DFT, which in a few left the potential's cell as it was.", "In our tests the cohesive energies of 22 transition metals missed by 0.4 eV per atom on average, and a compound carries its elements' errors in proportion.", "The states at the Fermi level are averaged over about 0.1 eV.", "A label such as Ni1 counts that element's sites, in the structure's order.", "The formation energy is relative to ferromagnetic fcc Ni, diamond Si and black P (measured enthalpies usually start from red P or else from white P, which lies higher).", "Our list of phases has no other structure of this formula, so none was compared."], "values": {"formation_energy_eV_per_atom": -0.419, "energy_above_hull_meV_per_atom": 57, "cohesive_energy_eV_per_atom": 4.84, "band_gap_eV": 0.0, "states_at_fermi_level_per_eV_per_atom": 0.55, "unenhanced_sommerfeld_coefficient_mJ_per_K2_per_mol_of_atoms": 1.29, "density_g_per_cm3": 7.9, "volume_Å3_per_atom": 10.69, "magnetic_order": "none", "dimensions_of_bonding": 3, "is_polar": false, "nearest_neighbours_Å": {"Ni–P": 2.25, "Ni–Si": 2.31}, "neighbours": {"Ni1": "2 P at 2.27 Å, 7 Ni (2 at 2.42, 1 at 2.46 and 4 at 2.50 Å) and 2 Si at 2.60 Å", "Ni2": "2 Si at 2.31 Å, 8 Ni (2 at 2.42, 2 at 2.48 and 4 at 2.50 Å) and 2 P at 2.61 Å [2 more P at 3.17 Å]", "Ni3": "3 P (2 at 2.25 and 1 at 2.39 Å), 8 Ni at 2.48 to 2.79 Å and 1 Si at 2.49 Å", "Si": "12 Ni (4 at 2.31, 4 at 2.49 and 4 at 2.60 Å) [cuboctahedron]", "P": "10 Ni at 2.25 to 2.61 Å"}, "shortest_distances_of_other_pairs_Å": {"Si–Si": 3.52}, "lowest_mixture_of_other_formulas": [{"formula": "Ni5SiP", "space_group": "P4/mmm", "share_of_atoms": 0.636, "formation_energy_eV_per_atom": -0.497, "structure_is_from": "Alexandria"}, {"formula": "Ni3P", "space_group": "I-4", "share_of_atoms": 0.364, "formation_energy_eV_per_atom": -0.438, "structure_is_from": "the Materials Project"}], "energy_above_that_mixture_meV_per_atom": 57}, "structure": {"cell": {"a": 3.525, "b": 6.28, "c": 10.625}, "sites": [["Ni", "4g", 0, 0.3044, 0], ["Ni", "4i", 0, 0, 0.1399], ["Ni", "8l", 0, 0.222, 0.3333], ["Si", "2b", 0, 0.5, 0.5], ["P", "4j", 0.5, 0, 0.3205]], "relaxed_in": "r²SCAN", "before_relaxation": {"source": "a calculated one from the Alexandria database", "space_group": "Immm", "cell": {"a": 3.575, "b": 6.321, "c": 10.741}, "sites": [["Ni", "4g", 0, 0.3064, 0], ["Ni", "4i", 0, 0, 0.1387], ["Ni", "8l", 0, 0.2205, 0.3337], ["Si", "2b", 0, 0.5, 0.5], ["P", "4j", 0.5, 0, 0.3187]]}}, "notes_on_the_results": {"notes": ["Through its 2 P, Ni1 shares an edge with 1 Ni, and corners with 16 Ni (Ni–P–Ni 67 to 166°). Through its 2 P, Ni2 shares edges with 2 Ni, and corners with 14 Ni (Ni–P–Ni 60 to 128°). Through its 3 P, Ni3 shares edges with 4 Ni, and corners with 19 Ni (Ni–P–Ni 60 to 173°). That count leaves out Si.", "The relaxed crystal is itself among the listed phases, one from Alexandria.", "No lower state came from starting with parallel or opposed spins."]}, "run_times": {"relaxation_and_ground_state": ["The learned potential PET-OMat, first guess at the structure, which DFT may not use (11 atoms): 8 s on 4 vCPUs (Intel Xeon).", "r²SCAN single point, 9 runs (11 atoms): from 8 s (300 k-points, light settings) to 26 s (300 k-points, spin-polarised, light settings) on 4 vCPUs (AMD EPYC), summing to 2.5 min.", "r²SCAN single point, 2 runs (spin-polarised, light settings): 10 s (11 atoms, 300 k-points) and 19 s (22 atoms, 150 k-points) on 16 vCPUs (AMD EPYC).", "r²SCAN relaxation (11 atoms, 324 k-points, 7 steps): 12 s on 16 vCPUs (AMD EPYC).", "r²SCAN single point with band energies (11 atoms, 432 k-points, bands at 313 k-points): 13 s on 16 vCPUs (AMD EPYC).", "Together these used 25 vCPU-minutes."]}}